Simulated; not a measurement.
{"formula": "CaSnSiS4", "space_group": "P2_1/m", "property": "effective masses", "method": {"name": "r²SCAN+rVV10 without spin–orbit coupling or phonons, as the bare bands' conductivity masses, averaged over each edge's carriers at 300 K", "program": "The DFT code and BoltzTraP2 26.3.1", "known_error": "In our tests against HSE06 with spin–orbit coupling, r²SCAN's mean masses were 8% off for the electrons of 12 semiconductors and 13% off for the holes of nine, which were mostly too light."}, "notes": ["The layers lie in the ab plane.", "A carrier's mass is the harmonic mean over directions.", "The distance to the next band is the least at one k-point, among the states within 0.1 eV of the edge.", "Spin–orbit coupling on its heavy atoms can change the masses markedly.", "Coordinates of k are in the reciprocal axes of the conventional cell.", "The remaining notes are on the crystal's structure and ground state.", "The gap in r²SCAN+rVV10 is typically 20 to 30% too narrow, by our tests."], "structure": {"cell": {"a": 6.584, "b": 6.489, "c": 7.875, "beta": 107.93}, "sites": [["Ca", "2e", 0.2401, 0.25, 0.068], ["Sn", "2e", 0.2404, 0.25, 0.5967], ["Si", "2e", 0.7642, 0.25, 0.1938], ["S", "2e", 0.5883, 0.25, 0.3727], ["S", "2e", 0.589, 0.25, 0.9178], ["S", "4f", 0.0176, 0.0027, 0.7567]], "relaxed_in": "r²SCAN+rVV10", "starting_structure": "a calculated one from the Alexandria database"}, "values": {"electron_mass_mₑ": 0.9, "electron_masses_by_direction_mₑ": {"along b": 0.49, "at 20° from the normal to the ab plane": 1.0, "at 20° from a": 3.5}, "electron_mass_within_layers_mₑ": 0.83, "electron_density_of_states_mass_mₑ": 1.4, "effective_density_of_conduction_states_at_300_K_per_cm3": 4.1e+19, "conduction_bottom_at": "Γ", "distance_to_the_next_conduction_band_eV": 0.28, "hole_mass_mₑ": 0.71, "hole_masses_by_direction_mₑ": {"along b": 0.59, "at 10° from the normal to the ab plane": 0.7, "at 10° from a": 0.91}, "hole_mass_within_layers_mₑ": 0.72, "hole_density_of_states_mass_mₑ": 1.1, "effective_density_of_valence_states_at_300_K_per_cm3": 3e+19, "valence_top_at": "near k = (0, 0.33, 0.5)", "distance_to_the_next_valence_band_eV": 0.27}, "ground_state": {"method": "r²SCAN+rVV10", "program": "dft", "energy_above_hull_meV_per_atom": 55, "magnetic_order": "none"}, "run_times": {"this_property": ["r²SCAN+rVV10 single point with band energies, 6 runs (14 atoms, 30 k-points): from 8 s (bands at 53 k-points) to 26 s (bands at 254 k-points) on 16 vCPUs (AMD EPYC), summing to 1.9 min.", "r²SCAN+rVV10 single point with band energies (14 atoms, 30 k-points, bands at 1 k-point): 11 s on 4 vCPUs (AMD EPYC).", "BoltzTraP2, band interpolation and Boltzmann transport (14 atoms, 4 bands, 661 irreducible k-points): 25 s on 4 vCPUs (AMD EPYC).", "Together these used 33 vCPU-minutes."]}}